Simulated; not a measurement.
{"formula": "SrCuCrSe3", "space_group": "Cmcm", "property": "electric field gradients and quadrupole couplings", "method": {"name": "r²SCAN", "program": "dft", "known_error": "In our tests on 74 crystals, none a known magnet or with a U, 83 quadrupole couplings lay typically 10% from the measured ones, but small ones can be far off, and in four salts with nearly degenerate d orbitals Fe's Mössbauer splittings were mostly 1.6 to 3 times too large."}, "notes": ["The gradients are for atoms at rest. Vzz is the tensor's principal value of largest size. A coupling is the size of eQVzz/h, for the isotope's tabulated quadrupole moment Q (Stone, IAEA, INDC(NDS)-0833, 2021). A site's number counts its element's sites in the structure's order.", "The gradients are those of the magnetic state, whose order, uneven filling of the orbitals or slight distortion can give a site a gradient or an asymmetry that the structure's symmetry forbids. Where it makes a site's atoms differ, the largest is given. An NQR line leaves out the hyperfine field of that order, which would split it.", "The remaining notes are on the crystal's structure and ground state.", "r²SCAN can give a metal moments that are too large, or that the real one lacks, and can choose the wrong order."], "caution": "Some of these results are doubtful; see the notes after them.", "structure": {"cell": {"a": 3.936, "b": 13.107, "c": 9.918}, "sites": [["Sr", "4c", 0, 0.2455, 0.25], ["Cu", "4c", 0, 0.5336, 0.25], ["Cr", "4a", 0, 0, 0], ["Se", "4c", 0, 0.9287, 0.25], ["Se", "8f", 0, 0.3706, 0.5445]], "relaxed_in": "r²SCAN", "starting_structure": "a calculated one from the Open Quantum Materials Database"}, "values": {"sites": {"Sr": {"Vzz_1e21_V_per_m2": 0.78, "asymmetry": 0.93, "isotope": "87Sr", "quadrupole_coupling_size_MHz": 5.74, "highest_NQR_line_MHz": 0.886}, "Cu": {"Vzz_1e21_V_per_m2": 1.08, "asymmetry": 0.11, "Vzz_axis": "along a", "isotope": "63Cu", "quadrupole_coupling_size_MHz": 5.74, "highest_NQR_line_MHz": 2.87}, "Cr": {"Vzz_1e21_V_per_m2": 0.88, "asymmetry": 0.69, "isotope": "53Cr", "quadrupole_coupling_size_MHz": 3.18, "highest_NQR_line_MHz": 1.71}, "Se1": {"Vzz_1e21_V_per_m2": 8.55, "asymmetry": 0.75}, "Se2": {"Vzz_1e21_V_per_m2": -5.83, "asymmetry": 0.64}}}, "ground_state": {"method": "r²SCAN", "program": "dft", "energy_above_hull_meV_per_atom": 65, "magnetic_order": "ferromagnetic", "kind_of_order_is_decided_in_this_method": false}, "notes_on_the_results": {"notes": ["By Löwdin's projections, Cu's d orbitals hold 9.78 electrons, and dxy + dx²−y² − (dxz + dyz)/2 − dz² is 0.00, with z along the axis of Vzz. These counts move charge from anions to cations, so they compare only between sites with like neighbours, and to about 0.03 electron. A positive imbalance makes Vzz more positive, but uneven p orbitals, which aren't counted, often outweigh it.", "At Sr, Cr, Se1 and Se2, a coarser mesh of k-points may change the gradient by up to a quarter, or by 0.04 × 10²¹ V/m² where it is small.", "Where the asymmetry is near 1, Vzz's sign and axis say little.", "The remaining notes are on the crystal's structure and ground state.", "The magnetic order is undecided, since the lowest states are too close to rank with confidence.", "The ground state's bands, in r²SCAN, touch or overlap only slightly, and that functional can close a real gap."]}, "run_times": {"this_property": ["r²SCAN single point with electric field gradients, 2 runs (12 atoms, spin-polarised): 53 s (432 k-points) and 68 s (800 k-points) on 16 vCPUs.", "r²SCAN single point (12 atoms, 432 k-points, spin-polarised): 82 s on 16 vCPUs (Intel Xeon).", "Together these used 54 vCPU-minutes."]}}